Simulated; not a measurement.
{"formula": "Zr4Ag3", "space_group": "I4/mmm", "property": "optical response and colour of a metal", "method": {"name": "r²SCAN", "program": "dft", "known_error": "In our tests on 21 metals, its reflectance near 633 nm missed the measured one by 4 percentage points in the median, but by 19 to 28 in copper, TiN and AuAl₂, and in an earlier test by 38 in VN."}, "notes": ["The spectrum is that of independent particles, without local fields or spin–orbit coupling. The free electrons' damping isn't calculated, but taken as 0.1 eV. The transitions between bands are smeared by 0.1 eV, and their lifetimes, which would smooth peaks and dips, are left out.", "A reflectance is a flat surface's at normal incidence, and the colour is that of its mirror reflection in daylight. They and ε are means over polarisations. The film is free-standing and has that mean ε, and the sunlight is AM1.5G. The sphere is far smaller than the wavelength, and a value for a range is a mean over photon energy. The dip is the lowest clear local minimum from 390 to 750 nm, and its place is only rough.", "r²SCAN puts the filled d bands of Ag too high, so any transitions from them begin too low, in a true metal by some tenths of an eV.", "The lowest plasmon is taken as the first energy at which ε₁ rises through zero with an ε₂ under 2, or under 5 if that zero is sharp. The strongest peak of energy loss can lie far higher. Over 8 eV ε₁ often grazes zero, so the plasmon can be many eV wide, and another zero could have counted. Its energy hasn't been tested against measurement."], "values": {"unscreened_plasma_energy_of_free_electrons_eV": 3.51, "least_unscreened_plasma_energy_over_polarisations_eV": 2.78, "polarisation_of_plasmon_and_onset": "across c", "lowest_plasmon_eV": 12.31, "interband_onset_eV": null, "reflectance_percent": {"450 nm": 61, "550 nm": 57, "633 nm": 56, "650 nm": 56}, "permittivity_at_633_nm": {"ε1": 1.3, "ε2": 24}, "dip_in_reflectance": {"wavelength_nm": 600, "reflectance_percent": 55}, "interband_ε2": {"0.5 eV": 64, "0.75 eV": 30, "1 eV": 26, "1.25 eV": 27, "1.5 eV": 32, "2 eV": 24, "3 eV": 14, "5 eV": 6.4}, "colour_CIELAB": {"L*": 80, "a*": 0, "b*": -3, "C*": 3}, "sunlight_absorbed_by_an_opaque_piece_percent": 41, "daylight_through_a_10_nm_film_percent": 18, "width_of_hyperbolic_range_eV": 0.0, "absorption_of_a_small_sphere_in_water_um2_per_um3": {"400 to 700 nm": 13, "700 to 1350 nm": 4.5}, "mean_interband_ε2_from_800_to_2500_nm": 32}, "structure": {"cell": {"a": 3.385, "c": 25.192}, "sites": [["Zr", "4e", 0, 0, 0.1526], ["Zr", "4e", 0, 0, 0.4263], ["Ag", "2a", 0, 0, 0], ["Ag", "4e", 0, 0, 0.2803]], "relaxed_in": "r²SCAN", "starting_structure": "a calculated one from the Alexandria database"}, "ground_state": {"method": "r²SCAN", "program": "dft", "energy_above_hull_meV_per_atom": 16, "magnetic_order": "none"}, "notes_on_the_results": {"notes": ["The free electrons' plasma energy is 3.51 eV (3.8 across c and 2.8 along c). The plasmon is given for light polarised across c, where the crystal conducts best. That polarisation's ε₁ first rises through zero at 0.78 eV, but with an ε₂ of 28 that is too damped to count as a plasmon. The lowest zero that is sharp, or has little loss, is the plasmon at 12.31 eV.", "Up to 8 eV, the mean ε₂ of the transitions between bands has a local peak of 33 at 1.4 eV. For light polarised across c, the ε₂ of the transitions between bands is already over 1 at 0.3 eV, the lowest energy that is looked at, so no onset is given. A clear window, in which it stays under 1 just above the plasmon, is looked for only where the plasmon lies under 5 eV.", "At 633 nm, depending on the polarisation, it reflects 57% across c and 54% along c, a contrast of 3 points.", "The absorption of a small sphere of it in water has no strong, clear peak between 0.5 and 5 eV, but rises to 71 μm² per μm³ by 5 eV. The sphere's plasmon needs ε₁ near −3.5 and a small ε₂.", "From 0.78 eV to 1.21 eV, ε₁ is negative for one polarisation and positive for another, and that is the widest of several such stretches. But to count as hyperbolic it has to be larger in size than ε₂ in both, and no such range is 0.05 eV wide. Within that stretch it comes nearest at 1.01 eV, where ε is 9.2 + 26i across c and −9.9 + 28i along c."]}, "run_times": {"this_property": ["r²SCAN single point with independent-particle optics (7 atoms, 400 k-points, 100-point k-mesh for the optics, 116 bands, k·p interpolation between the k-points): 42 s on 4 vCPUs (AMD EPYC)."]}}